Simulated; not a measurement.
{"title": "A matched pair for the selective deposition of Mo: MoCl₅, with Si(nPr)(OMe)₃ as the inhibitor, on W(110) and on Si₃N₄", "precursor": "MoCl₅ [molybdenum pentachloride]", "inhibitor": "Si(nPr)(OMe)₃ [trimethoxy(propyl)silane]", "co-reactant": "H₂ [hydrogen]", "series": ["Selective deposition: each precursor, after Si(nPr)(OMe)₃ [trimethoxy(propyl)silane], on two surfaces. The first is bare W(110), and the second is amorphous Si₃N₄ with 4.3 NH₂ and 4.3 NH per nm²", "Selective deposition: MoCl₅ [molybdenum pentachloride], after each inhibitor, on two surfaces. The first is bare W(110), and the second is amorphous Si₃N₄ with 4.3 NH₂ and 4.3 NH per nm²"], "method": "Plane-wave PAW DFT, on periodic slabs. Learned potentials quenched any glass and proposed the poses and paths, and r²SCAN+rVV10 refined the lowest, so it gives the structures, bond lengths and charges. The other functionals' energies are single points on those structures, with hybrids only where the slab has a gap. A lower pose or path may exist, and only a few sorts of first reaction were searched. On a layer those were up to three sorts at what is left of the surface, and one attack on the inhibitor.", "known_errors": "Such calculations failed our test of whether they predict a measured selectivity. A kinetic rule, which we fixed beforehand, turned their energies into a call of growth on one surface, on the other, or with no selectivity. It was right for 22 of 50 published cases (44%), where always saying “no selectivity” is right for 25. Of the 25 selective cases it got 6 and had 3 backwards, and it called 9 of the other 25 selective. Where all the functionals agreed it was right for 19 of 38. On 24 further cases it got 11, as does that same guess. This tests the slabs, the energies and that rule together, and says nothing of any one energy's accuracy. The simpler comparisons of rates that are given here weren't tested themselves, and neither they nor the methods' agreement should be read as a forecast of whether or where a film grows. Each surface is one small, ideal patch, which is taken to stay as it is. A rate is that of the most reactive site that was found, however scarce, so a face with few such sites can seem as reactive as one with many. Steps, grain boundaries, dirt, later reactions, the precursor's decomposition in the gas and the growth of nuclei are left out, so a ratio of first steps' rates isn't a film's selectivity. This method's transition states missed our check against measurements: r²SCAN+rVV10 put 18 of 19, mostly of small molecules on silicon and metals, lower against the gas than experiments do, and was off by 0.38 eV on average (76% of their mean size, or 3.7 decades in a rate at 250 °C), and rev-vdW-DF2 by 0.30 eV (59%). A second check judged r²SCAN+rVV10's mean errors by pass marks that we fixed beforehand. Its measurements are mostly of small molecules, and its desorptions mostly of weakly bound ones, near 200 K. The 55 free-energy barriers to desorption from metals were 22% off, mostly too high, which passes, but is no better than guessing one value for all (rev-vdW-DF2 was 30% off, mostly too low, and misses). Without Au and Ag r²SCAN+rVV10's error is 32%, which would miss. The 31 on bare oxides and graphite were 18% off, which passes (rev-vdW-DF2 was 29% off, and misses). The 20 prefactors of desorption were 1.5 decades off, mostly too high, which only just passes, but is no better than guessing one value for all. The 16 free-energy barriers to a first reaction on metals were 26% off, mostly too low, which misses (rev-vdW-DF2 was 26% off, mostly too low, and misses). The 14 free-energy barriers to a layer's decomposition on metals were 51% off, mostly too high, which misses, and is no better than guessing one value for all (rev-vdW-DF2 was 50% off, and misses). The worst was four times too high, in a perfect layer that left its fragments no free site, and 3 more layers gave no value. The 10 chances that a precursor reacts at a collision were 4.2 decades off, too high in 8, which misses, and is no better than guessing one value for all (rev-vdW-DF2 was 4.0 decades off, too high in 8, and misses). About half of those references are our estimates from the dose that saturates a face, whereas the calculation is for its best site. The 12 chances that H₂ or CH₄ reacts at a collision with a metal were 1.6 decades off, too high in 12, which passes (rev-vdW-DF2 was 1.0 decades off, too high in 10, and passes). The 43 full layers' densities were 27% off, which misses. On metals the outcome was right for 42 of 43 molecules that react on heating, and 18 of 27 that leave whole, which misses. Another 5 of its slowest cases hadn't ended. No rate was checked for a precursor of Mo, Ru or Hf, on a native oxide, or for any precursor on a layer. The Si₃N₄ slab isn't in its lowest form. The values here count from the slab as it was prepared, unless they say otherwise.", "definitions": "Energies are electronic ones, in eV, with no zero-point term. A binding energy, a top and a reaction energy count from the surface and the molecule apart, and are negative where they lie lower. A reaction's top is its highest saddle, or what stands in for one, and its products may lie higher still. Its barrier is that top above the whole molecule's bound state, as it's given. No barrier was searched between that state and the gas or a path's start, so the desorption barrier is taken as the binding's size. A reaction's values are those of the site where its path was followed, and its product may lie lower at another. A table of the fastest reaction's rates takes each method's own fastest at each temperature. But on a layer each reaction's way in from the gas was followed too, and gives the top where it's the harder step. A layer's loss counts from the intact layer, with any co-reactant apart. It's that of one of the better-held molecules, so a weaker one may go sooner, and the last ones later. A method that has no value for it is given r²SCAN+rVV10's in the fates. Those and the uptakes are a freshly dosed layer's, before any co-reactant. A star marks what is bound to the surface, and ·H a molecule or ligand that has taken up a hydrogen.", "rates": {"about": "Rates are by transition-state theory, from each named method's energies on r²SCAN+rVV10's structures, with a value for each temperature. The spread is the range of the methods' logarithms. rev-vdW-DF2 and optB88-vdW are close kin, so their agreement shows little. Gases are ideal, with their translation, rigid rotation, symmetry number and spin. Calculated vibrations are r²SCAN+rVV10's harmonic ones, of the whole molecule and of the surface's light atoms that it engages. A small imaginary one counts as real, and any under 50 cm⁻¹ is raised to that. Vibrations from the clean face are r²SCAN+rVV10's harmonic ones for the same sort of state without the inhibitor, so they leave out any entropy that crowding takes. Estimated vibrations come from a rule of ours, which turns a gas's rigid motions into soft vibrations and is fitted to calculated ones, so their prefactors are only typical ones. On 919 calculated states, most of them outside that fit, it misses the free energy's thermal part by 12% on average (about 13-fold in a rate at 280 °C), and by far more with bulky ligands, so it's shifted to match a like calculated state where there is one. Every site is taken to cover 0.2 nm², to match the calculated one, to ignore its neighbours and to trap each molecule that strikes it while it's empty. Desorption follows from that by detailed balance. “At once” marks a constant over kT/h, about 10¹³ s⁻¹, where this theory fails and no spread is given. A reaction's rate is how fast an unreacted site is converted for good, if that were its only reaction. A product can fall back until its by-product leaves, or until a further step uses it up, which is assumed to take a second. Only the time that a site spends unreacted is counted, so a rate can exceed that step's. A layer's group that leaves as a molecule counts as lost only once it's in the gas. An H atom that splits off an arriving molecule on a metal is assumed not to return. The rate includes the wait for a molecule, so it can't exceed the collisions, and methods that all reach that limit may still differ on the barrier. Tunnelling, other conformers and a weakly bound molecule's free gliding are left out, so the spread isn't the whole error. These are single steps on an ideal face, and not rates of growth.", "celsius": [250, 400, 550], "pressures_Pa": {"inhibitor": 100, "co-reactant": 100}}, "surfaces": {"W(110)": {"is": "bare W(110)", "work_function_eV": {"r²SCAN+rVV10": 4.99}}, "Si₃N₄": {"is": "amorphous Si₃N₄ with 4.3 NH₂ and 4.3 NH per nm²", "note": "This is one patch of 1.2 nm² of one glass, whose sites differ from each other and from other patches'. Its top has tetrahedra that share an edge, which may be unusually reactive.", "slab's_band_edges_from_the_vacuum_eV": {"r²SCAN+rVV10": {"highest_filled": -4.53, "lowest_empty": -0.76}, "HSE06-D3(BJ)": {"highest_filled": -5.15, "lowest_empty": -0.75}}}}, "precursor_on_the_clean_surfaces": {"W(110)": {"cell": "1.13 nm², 64 atoms before the gas, 3×3 k-points and 510 eV", "doubts": ["Some of these results are doubtful; see the notes after them."], "whole_molecule": {"held_by": "4 bonds between its Mo and the face's W and 6 bonds between its Cl and the face's W", "shortest_distances_Å": {"its Mo to the face's W": 2.74, "its Cl to the face's W": 2.42}, "its_most_stretched_bond": "Mo–Cl, by 18%", "bader_charge_of_the_bound_molecule_e": -1.73, "binding_energy_eV": {"r²SCAN+rVV10": -6.79, "rev-vdW-DF2": -6.19, "optB88-vdW": -6.05, "spread": "0.74 eV (11%)"}, "vibrations": "calculated", "desorption": {"log10_prefactor_per_second_at_400_C": 18.0, "log10_rate_constant_per_second": {"r²SCAN+rVV10": [-46.1, -31.8, -22.7], "rev-vdW-DF2": [-40.3, -27.3, -19.1], "optB88-vdW": [-39.0, -26.3, -18.2], "spread": [7.1, 5.5, 4.5]}}}, "fastest_reaction_by_r²SCAN+rVV10_at_400_C": {"equation": "MoCl₅ → MoCl₄* + Cl*", "doubts": ["Some of these results are doubtful; see the notes after them."], "sort": "scission of its Mo–Cl bond", "lengths_at_its_top_Å": {"Mo–Cl, parting": 2.69}, "bader_charge_of_the_gas's_atoms_at_its_end_e": -1.92, "vibrations": "calculated", "log10_prefactor_per_second_at_400_C": 12.5, "notes_on_the_results": {"doubts": ["By r²SCAN+rVV10 at 400 °C its product mostly falls back, so its rate rests on the assumed further step, and would be higher if that is quicker, as when its parts move apart on the metal or one of them desorbs."]}}, "notes_on_the_results": {"doubts": ["The search for poses also met a reacted state (MoCl₅ → MoCl₃* + Cl* + Cl*) at about -7.4 eV in r²SCAN+rVV10, below the bound molecule and every product on the surface that is given. No path to it is given, so the molecule may be held more firmly than these values and rates suggest."]}}, "Si₃N₄": {"cell": "1.16 nm², 105 atoms before the gas, 1×1 k-points and 510 eV", "doubts": ["Some of these results are doubtful; see the notes after them."], "whole_molecule": {"held_by": "1 bond between its Mo and the face's N and 2 hydrogen bonds between its Cl and the face's H", "shortest_distances_Å": {"its Mo to the face's N": 1.88, "its Cl to the face's H": 2.08}, "its_most_stretched_bond": "Mo–Cl, by 10%", "bader_charge_of_the_bound_molecule_e": -0.68, "binding_energy_eV": {"r²SCAN+rVV10": -2.49, "rev-vdW-DF2": -2.27, "optB88-vdW": -2.47, "HSE06-D3(BJ)": -2.83, "spread": "0.56 eV (22%)"}, "vibrations": "calculated", "desorption": {"log10_prefactor_per_second_at_400_C": 18.3, "log10_rate_constant_per_second": {"r²SCAN+rVV10": [-4.3, 0.8, 3.9], "rev-vdW-DF2": [2.4, 5.2], "optB88-vdW": [-4.1, 0.9, 4.1], "HSE06-D3(BJ)": [-7.5, -1.8]}}}, "fastest_reaction_by_r²SCAN+rVV10_at_400_C": {"equation": "N–H* + MoCl₅ → N–MoCl₄* + HCl", "sort": "exchange of its Cl with the face's N–H", "lengths_at_its_top_Å": {"N–H, parting": 3.25, "Mo–Cl, parting": 3.53, "Mo–N, forming": 1.92}, "vibrations": "calculated", "log10_prefactor_per_second_at_400_C": 12.4, "notes_on_the_results": {"doubts": ["At its path's end the HCl has given its proton to another atom, so its desorption energy includes its forming again."]}}, "other_reactions": [{"equation": "MoCl₅ → MoCl₅*, with new covalent bonds", "notes_on_the_results": {"doubts": ["At 400 °C its product mostly falls back."]}}], "notes_on_the_results": {"doubts": ["One of the face's protons moved to, or well towards, another atom under the bound molecule. The binding includes that, and no barrier to it was searched for."]}}}, "inhibitor_on_the_clean_surfaces": {"W(110)": {"cell": "1.13 nm², 64 atoms before the gas, 3×3 k-points and 540 eV", "doubts": ["Some of these results are doubtful; see the notes after them."], "whole_molecule": {"held_by": "2 bonds between its Si and the face's W and 4 bonds between its O and the face's W", "shortest_distances_Å": {"its Si to the face's W": 2.61, "its O to the face's W": 2.15}, "its_most_stretched_bond": "Si–O, by 26%", "bader_charge_of_the_bound_molecule_e": -0.95, "binding_energy_eV": {"r²SCAN+rVV10": -2.41, "rev-vdW-DF2": -2.03, "optB88-vdW": -2.0, "spread": "0.41 eV (17%)"}, "vibrations": "calculated", "desorption": {"log10_prefactor_per_second_at_400_C": 21.5, "log10_rate_constant_per_second": {"r²SCAN+rVV10": [-1.0, 4.0, 7.2], "rev-vdW-DF2": [2.7, 6.9, 9.6], "optB88-vdW": [3.0, 7.2, 9.7], "spread": [4.0, 2.5]}}}, "fastest_reaction_by_r²SCAN+rVV10_at_400_C": {"equation": "Si(nPr)(OMe)₃ → C₆H₁₅O₃Si* + H*, by C–H scission", "doubts": ["Some of these results are doubtful; see the notes after them."], "sort": "scission of one of its C–H bonds", "lengths_at_its_top_Å": {"C–H, parting": 1.46}, "bader_charge_of_the_gas's_atoms_at_its_end_e": -1.93, "barrier_eV": {"r²SCAN+rVV10": 0.49, "rev-vdW-DF2": 0.49, "optB88-vdW": 0.56, "spread": "0.07 eV (14%)"}, "top_eV": {"r²SCAN+rVV10": -1.93, "rev-vdW-DF2": -1.54, "optB88-vdW": -1.44, "spread": "0.49 eV (25%)"}, "reaction_energy_eV": {"r²SCAN+rVV10": -3.48, "rev-vdW-DF2": -2.91, "optB88-vdW": -2.77, "spread": "0.71 eV (20%)"}, "vibrations": "calculated and estimated", "log10_prefactor_per_second_at_400_C": 13.6, "notes_on_the_results": {"doubts": ["In its product's settled form a further bond (Si–O) is 53% longer than in the gas, and so has all but parted.", "Its reaction energy is that of a lower form of the product, to which no way was calculated."]}}, "log10_rate_of_the_fastest_reaction_per_site_per_second": {"r²SCAN+rVV10": [5.3, 5.2, 5.2], "rev-vdW-DF2": [5.3, 5.2, 5.1], "optB88-vdW": [5.3, 5.2, 5.1], "spread": [0.0, 0.0, 0.1]}, "other_reactions": [{"equation": "Si(nPr)(OMe)₃ → Si(nPr)(OMe)₂* + OMe*", "doubts": ["Some of these results are doubtful; see the notes after them."], "r²SCAN+rVV10": {"top_eV": -2.28, "reaction_energy_eV": -3.14}, "notes_on_the_results": {"doubts": ["Its reaction energy is that of a lower form of the product, to which no way was calculated."]}}], "notes_on_the_results": {"doubts": ["The bound molecule has a bond far longer than in the gas (Si–O, by 26%), so it's only loosely called whole."]}}, "Si₃N₄": {"cell": "1.16 nm², 105 atoms before the gas, 1×1 k-points and 540 eV", "whole_molecule": {"held_by": "3 hydrogen bonds between its O and the face's H", "shortest_distances_Å": {"its O to the face's H": 2.13}, "bader_charge_of_the_bound_molecule_e": -0.01, "binding_energy_eV": {"r²SCAN+rVV10": -0.92, "rev-vdW-DF2": -0.81, "optB88-vdW": -1.1, "HSE06-D3(BJ)": -0.98, "ωB97M-V": -1.02, "spread": "0.29 eV (32%)"}, "vibrations": "calculated", "desorption": {"log10_rate_constant_per_second": {"r²SCAN+rVV10": [11.8, "at once", "at once"], "rev-vdW-DF2": [12.9, "at once", "at once"], "optB88-vdW": [10.1, 12.2, "at once"], "HSE06-D3(BJ)": [11.3, 13.1, "at once"], "ωB97M-V": [10.9, 12.8, "at once"], "spread": [2.8, null, null]}}}, "fastest_reaction_by_r²SCAN+rVV10_at_400_C": {"equation": "N–H* + Si(nPr)(OMe)₃ → N–Si(nPr)(OMe)₂* + MeOH", "sort": "exchange of its OMe with the face's N–H", "lengths_at_its_top_Å": {"N–H, parting": 1.06, "Si–O, parting": 2.54, "H–O, forming": 1.56, "Si–N, forming": 1.83}, "barrier_eV": {"r²SCAN+rVV10": 1.37, "rev-vdW-DF2": 1.28, "optB88-vdW": 1.34, "HSE06-D3(BJ)": 1.37, "ωB97M-V": 1.48, "spread": "0.20 eV (15%)"}, "top_eV": {"r²SCAN+rVV10": 0.45, "rev-vdW-DF2": 0.47, "optB88-vdW": 0.24, "HSE06-D3(BJ)": 0.4, "ωB97M-V": 0.47, "spread": "0.23 eV (51%)"}, "reaction_energy_with_the_by_product_in_the_gas_eV": {"r²SCAN+rVV10": -0.14, "rev-vdW-DF2": -0.08, "optB88-vdW": -0.25, "HSE06-D3(BJ)": -0.33, "ωB97M-V": -0.2, "spread": "0.25 eV (179%)"}, "desorption_barrier_of_the_by_product_eV": {"r²SCAN+rVV10": 0.53, "rev-vdW-DF2": 0.48, "optB88-vdW": 0.59, "HSE06-D3(BJ)": 0.5, "ωB97M-V": 0.55, "spread": "0.11 eV (21%)"}, "vibrations": "calculated", "log10_prefactor_per_second_at_400_C": 10.9}, "log10_rate_of_the_fastest_reaction_per_site_per_second": {"r²SCAN+rVV10": [-8.2, -7.2, -6.5], "rev-vdW-DF2": [-8.5, -7.4, -6.6], "optB88-vdW": [-6.2, -5.6, -5.2], "HSE06-D3(BJ)": [-7.7, -6.8, -6.2], "ωB97M-V": [-8.4, -7.3, -6.6], "spread": [2.3, 1.8]}}}, "inhibitor_layers": {"W(110)": {"form": "a layer of SiC₅H₁₃O₂ and CH₂O from Si(nPr)(OMe)₃, held by Si–W and O–W bonds (Si(nPr)(OMe)₃ → SiC₅H₁₃O₂* + CH₂O* + ½ H₂)", "doubts": ["Some of these results are doubtful; see the notes after them."], "molecules_in_the_cell": 3, "molecules_per_nm2": 2.0, "height_Å": 6.3, "bonds_to_the_face_of_its_largest_fragment": {"Si–W": {"for_each_molecule": 1.0, "mean_Å": 2.51}, "O–W": {"for_each_molecule": 2.0, "mean_Å": 2.21}}, "share_of_the_face_hidden_from_above": 0.98, "widest_opening_from_above_Å": 0.8, "widest_opening_with_one_missing_Å": 5.0, "energy_of_adding_the_first_eV": {"r²SCAN+rVV10": -2.94, "rev-vdW-DF2": -2.58, "optB88-vdW": -2.53, "spread": "0.41 eV (14%)"}, "loss_by_heat": {"equation": "C₅H₁₃O₂Si* → C₃H₇* + C₂H₆O₂Si*", "doubts": ["Some of these results are doubtful; see the notes after them."], "top_eV": {"r²SCAN+rVV10": 1.56, "optB88-vdW": 1.53}, "reaction_energy_eV": {"rev-vdW-DF2": 1.28, "optB88-vdW": 1.33}, "vibrations": "estimated", "notes_on_the_results": {"doubts": ["By r²SCAN+rVV10 at 400 °C its product mostly falls back, so its rate of crossing is an upper limit on its decomposing by this path.", "A stretch of its way has no located saddle, and a higher one may lie there.", "Its top has no imaginary vibration among the atoms that were moved, so it's very flat, or needs more of the face to move.", "In C₅H₁₃O₂Si* → C₃H₇* + C₂H₆O₂Si* nothing was followed to the gas. Its products lie where the path ended, which may be far above their lowest places. So the molecule may decompose nearly as fast as it crosses that top.", "Its molecules also rest on the face by a fully bonded N, O or S. Scissions at that atom weren't searched, so the layer may go far sooner than this."]}}, "notes_on_the_results": {"doubts": ["The program warned of the cell with 4 molecules (density in vacuum)."]}}, "Si₃N₄": {"no_layer": "No layer was built, since by r²SCAN+rVV10 the whole molecule leaves within a second even at 100 °C, and no reaction that was found would leave a lasting product within an hour at 1 kPa and up to 400 °C."}}, "precursor_on_a_full_layer": {"W(110)": {"note": "These take the layer as given, though r²SCAN+rVV10 doesn't show it to stay at 400 or 550 °C.", "cell": "1.48 nm², with 159 atoms in the slab and its layer, 2×2 k-points and a cutoff of 540 eV", "not_searched": ["No further reaction was searched, since in the learned potential the precursor reacts freely with the face itself."], "whole_molecule": {"held_by": "bonding of its Mo to the face's W, bonding of its Cl to the face's W, bonding of its Mo to an inhibitor's Si and bonding of its Cl to an inhibitor's Si", "shortest_distances_Å": {"its Mo to an inhibitor's Si": 2.62, "its Cl to the face's W": 2.38, "its Mo to the face's W": 2.58}, "height_of_its_Mo_above_the_undisturbed_layer's_highest_heavy_atom_Å": -4.0, "bader_charge_of_the_bound_molecule_e": -1.88, "binding_energy_eV": {"r²SCAN+rVV10": -2.56, "rev-vdW-DF2": -2.38, "optB88-vdW": -2.49, "spread": "0.18 eV (7%)"}, "vibrations": "estimated", "desorption": {"log10_prefactor_per_second_at_400_C": 18.7, "log10_rate_constant_per_second": {"r²SCAN+rVV10": [-5.2, 0.1, 3.5], "rev-vdW-DF2": [-3.5, 4.6], "optB88-vdW": [-4.6, 0.6, 3.9]}}}, "fastest_reaction_by_r²SCAN+rVV10_at_400_C": {"equation": "MoCl₅ → MoCl₄* + Cl*", "doubts": ["Some of these results are doubtful; see the notes after them."], "sort": "scission of its Mo–Cl bond", "lengths_at_its_top_Å": {"Mo–Cl, parting": 2.96}, "vibrations": "from the clean face and estimated", "log10_prefactor_per_second_at_400_C": 13.2, "notes_on_the_results": {"doubts": ["By r²SCAN+rVV10 at 400 °C its product mostly falls back, so its rate rests on the assumed further step, and would be higher if that is quicker.", "Its saddle wasn't followed down to the reactants and the products.", "The search met a form of the layer that lies 0.19 eV below the one that it was given, and its energies count from that."]}}, "notes_on_the_results": {"doubts": ["The search met a form of the layer that lies 0.19 eV below the one that it was given, and its energies count from that."]}}}, "precursor_on_a_layer_with_one_molecule_missing": {"W(110)": {"note": "These take the layer as given, though r²SCAN+rVV10 doesn't show it to stay at 400 or 550 °C.", "cell": "1.48 nm², with 134 atoms in the slab and its layer, 2×2 k-points and a cutoff of 540 eV", "not_searched": ["No further reaction was searched, since in the learned potential the precursor reacts freely with the face itself."], "whole_molecule": {"held_by": "bonding of its Mo to the face's W and bonding of its Cl to the face's W", "shortest_distances_Å": {"its Cl to the face's W": 2.43, "its Mo to the face's W": 2.58}, "height_of_its_Mo_above_the_undisturbed_layer's_highest_heavy_atom_Å": -3.0, "bader_charge_of_the_bound_molecule_e": -1.94, "binding_energy_eV": {"r²SCAN+rVV10": -6.79, "rev-vdW-DF2": -6.25, "optB88-vdW": -6.22, "spread": "0.57 eV (8%)"}, "vibrations": "estimated", "desorption": {"log10_prefactor_per_second_at_400_C": 18.7, "log10_rate_constant_per_second": {"r²SCAN+rVV10": [-46.0, -31.6, -22.4], "rev-vdW-DF2": [-40.7, -27.5, -19.1], "optB88-vdW": [-40.5, -27.3, -18.9], "spread": [5.5, 4.3, 3.5]}}}, "fastest_reaction_by_r²SCAN+rVV10_at_400_C": {"doubts": ["Some of these results are doubtful; see the notes after them."], "sort": "scission of its Mo–Cl bond", "lengths_at_its_top_Å": {"Mo–Cl, parting": 3.19}, "reaction_energy_eV": {"r²SCAN+rVV10": -6.68, "rev-vdW-DF2": -6.17, "optB88-vdW": -6.14, "spread": "0.54 eV (8%)"}, "vibrations": "from the clean face and estimated", "log10_prefactor_per_second_at_400_C": 13.2, "notes_on_the_results": {"doubts": ["A constrained structure stands in for its transition state, so its rate is rough. By r²SCAN+rVV10 at 400 °C its product mostly falls back, so its rate rests on the assumed further step, and would be higher if that is quicker, as when its parts move apart on the metal or one of them desorbs.", "Its top is a structure with its bonds held at the far end of the learned potential's path, which was still rising there.", "The search met a form of the layer that lies 0.20 eV below the one that it was given, and its energies count from that.", "Other bonds changed too, or an inhibitor was pushed up, and the energies include that."]}}, "log10_rate_of_the_fastest_reaction_per_site_per_second": {"r²SCAN+rVV10": [-0.6, -0.3, -0.1], "rev-vdW-DF2": [-0.3, 0.0, 0.2], "optB88-vdW": [-0.3, 0.0, 0.2], "spread": [0.3, 0.3, 0.3]}, "notes_on_the_results": {"doubts": ["The search met a form of the layer that lies 0.20 eV below the one that it was given, and its energies count from that."]}}}, "comparison": {"about": "These are calculated steps on ideal slabs, and no forecast of whether or where a film grows, even where the methods agree. A rule that we built on such steps called 22 of 50 published cases of selective deposition rightly (44%), where always saying “no selectivity” gets 25. What follows comes from the same states as the rates above. The precursor's uptake is how often an empty site gains it for at least a second. Where the bound molecule stays that long, every collision is assumed to count, less any that a calculated saddle before that state turns back. Otherwise it's the collisions times the chance of its likeliest reaction that leaves its central atom there. It has a range where a product can fall back or carry that atom off, or where the whole molecule, if it ignored its neighbours, would fill most sites but leaves within a second, as the further step that uses that state up takes a second or no time. Where r²SCAN+rVV10 has a by-product leave within that second, its calculated exit is the further step, and gives no range. By our own criterion the inhibitor stays where a lone molecule takes the layer's form within 100 s at 100 Pa, and then can't return to the gas within a second. A form that loses an H to a metal, or an acidic one to a bare metallic nitride's N or a metal's adsorbed O (whose hop to the metal is assumed), stays instead unless it's over 0.2 eV uphill in free energy, with that H adsorbed or gone as H₂ at 0.1 Pa, and always where we lack the H's energy. The layer is then taken to be complete, unless heat removes one of its molecules, or takes one over the top of a scission on a metal (other than a β hydrogen's), within a second, which may only thin it, and the precursor then has no rate. Nor has it where a form that wouldn't last crosses such a top, or loses one of two fragments other than H, sooner than it returns to the gas. Otherwise, where no form stays the surface is taken to be clean, though a few molecules may still break there, and where only another form does, whose layer wasn't calculated, the precursor has no rate. A layer is full by our own cut-off on what a further molecule gains, and a missing molecule's site is as it was before the inhibitor came. Further bonds, cross-links and reactions of a molecule's leftover ligands are left out, and only a few sorts of loss were searched. A form that has given off a by-product is assumed not to return, though on a hydroxylated oxide it might, by taking a neighbouring OH's proton.", "the_inhibitor's_fate": {"W(110)": {"note": "These leave out a possible way of decomposing, which wasn't searched.", "r²SCAN+rVV10": ["stays unless it decomposes", "thins or decomposes", "thins or decomposes"], "rev-vdW-DF2": ["stays unless it decomposes", "thins or decomposes", "thins or decomposes"], "optB88-vdW": ["stays unless it decomposes", "thins or decomposes", "thins or decomposes"]}, "Si₃N₄": {"r²SCAN+rVV10": ["reacts too slowly to stay", "reacts too slowly to stay", "reacts too slowly to stay"], "rev-vdW-DF2": ["reacts too slowly to stay", "reacts too slowly to stay", "reacts too slowly to stay"], "optB88-vdW": ["reacts too slowly to stay", "reacts too slowly to stay", "reacts too slowly to stay"], "HSE06-D3(BJ)": ["reacts too slowly to stay", "reacts too slowly to stay", "reacts too slowly to stay"], "ωB97M-V": ["reacts too slowly to stay", "reacts too slowly to stay", "reacts too slowly to stay"]}}, "log10_of_the_precursor's_uptake_on_W(110)_over_that_on_Si₃N₄": {"without the inhibitor": {"r²SCAN+rVV10": [0.0, 0.1, 0.5], "rev-vdW-DF2": [0.0, 0.5, "0.4 to 1.4"], "optB88-vdW": [0.0, 0.0]}}, "at_400_C": {"the inhibitor": "By r²SCAN+rVV10, on W(110) the inhibitor thins or decomposes, and on Si₃N₄ it reacts too slowly to stay. On W(110) heat breaks up a better-held molecule of the layer in very roughly 10^-1 s (C₅H₁₃O₂Si* → C₃H₇* + C₂H₆O₂Si*, +1.3 eV), though its fragments may rejoin. What that leaves can differ from the calculated gap.", "without the inhibitor": "By r²SCAN+rVV10, on W(110) the precursor binds by 6.8 eV and stays, and is assumed to be taken up at every collision, which is an upper limit, as any barrier on its way in is left out. On Si₃N₄ the precursor is taken up by reacting (N–H* + MoCl₅ → N–MoCl₄* + HCl), at about 10^4 s⁻¹. On Si₃N₄ that uptake is an empty site's, but most sites hold the whole molecule, and so react at about 10^2 s⁻¹. Its calculated uptake is within tenfold on the two by all 3 methods. It's over 1 s⁻¹ on both by all 3 methods."}}, "run_times": {"about": "Measured hours of all the calculations that this pair draws on, most of which other records share. A card is a GPU.", "programs": ["dft", "dft", "PET-MAD-S 1.6.0", "simple-dftd3 1.7"], "r²SCAN+rVV10": {"core_hours": 1236.03, "card_hours": 0.62}, "rev-vdW-DF2": {"core_hours": 133.5}, "optB88-vdW": {"core_hours": 123.86}, "HSE06-D3(BJ)": {"core_hours": 0.07, "card_hours": 0.09}, "ωB97M-V": {"core_hours": 0.09, "card_hours": 0.05}, "searches, and other runs": {"core_hours": 391.28, "card_hours": 0.14}}}